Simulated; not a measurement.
{"formula": "CsIO3", "space_group": "R3m", "property": "spontaneous polarisation and its reversal", "method": {"name": "r²SCAN, with a search for a non-polar structure from which the Berry phase could be followed, at 0 K", "program": "The DFT code, with our own scripts for that search", "known_error": "In our tests on eight crystals a second program repeated the reference's energy within about 4 meV per atom, but those references all had sound paths to their crystals, and lay less than 200 meV per atom above them."}, "notes": ["The reference was relaxed with its symmetry held, and is given with its own axes, origin and order of sites.", "The search went on to far references, which take a large shear, or a shift of over 1.2 Å for some atom or 0.56 Å as a root mean square.", "The values leave out spin–orbit coupling.", "The remaining notes are on the crystal's structure and ground state.", "The gap in r²SCAN is typically 20 to 30% too narrow, by our tests.", "With spin–orbit coupling a gap in r²SCAN is usually too narrow, so it needn't be nearer the real one than the gap without."], "caution": "Some of these results are doubtful; see the notes after them.", "values": {"spontaneous_polarisation_μC_per_cm2": null, "switching_barrier_upper_bound_meV_per_atom": null, "polar_well_depth_upper_bound_meV_per_atom": null, "ideal_switching_field_upper_bound_MV_per_cm": null, "reference_energy_above_the_crystal_meV_per_atom": 417, "reference_structure": {"space_group": "Pm-3m", "cell": {"a": 4.286}, "sites": [["Cs", "1a", 0, 0, 0], ["I", "1b", 0.5, 0.5, 0.5], ["O", "3c", 0, 0.5, 0.5]]}}, "structure": {"cell": {"a": 6.632, "c": 8.122}, "sites": [["Cs", "3a", 0, 0, 0], ["I", "3a", 0, 0, 0.4823], ["O", "9b", 0.1399, 0.8601, 0.3787]], "relaxed_in": "r²SCAN", "starting_structure": "a calculated one from the Open Quantum Materials Database"}, "ground_state": {"method": "r²SCAN", "program": "dft", "energy_above_hull_meV_per_atom": 0, "magnetic_order": "none"}, "notes_on_the_results": {"notes": ["No polarisation or barrier is given. The reference is a non-polar structure halfway to the reversed crystal, but it has no gap, or one under 0.15 eV, in r²SCAN (whose gaps are usually too narrow). Each atom is taken straight to a nearby place of its kind in the reversed copy, so routes on which a group turns far, and most on which layers slide, aren't tried.", "The reference lies so high that it says little of how firmly the crystal is polar, and no depth is given for the polar well.", "A far one, in space group Cmmm, lies 643 meV per atom above the crystal. It gives no polarisation, since it has no gap, or one under 0.15 eV, in r²SCAN (whose gaps are usually too narrow)."]}, "run_times": {"this_property": ["r²SCAN relaxation, 5 runs (5 atoms): from 6 s (108 k-points, 4 steps) to 13 s (336 k-points, 3 steps) on 4 vCPUs (AMD EPYC), summing to 45 s.", "r²SCAN single point, 2 runs (5 atoms): 5 s (1,024 k-points) and 11 s (800 k-points) on 4 vCPUs (AMD EPYC).", "Together these used 4.1 vCPU-minutes."]}}